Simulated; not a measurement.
{"formula": "Cu2HfIn", "space_group": "Fm-3m", "property": "orbital make-up of the electronic states", "method": {"name": "r²SCAN, with Löwdin's projections of the states", "program": "our DFT code", "known_error": "In our tests on 61 crystals, our DFT code and VASP agreed within 0.05 eV on a centre and 1 point on a share nine times in ten, but another choice of orbitals often changes a share by 10 to 60% of itself, and typically moves a centre by 0.1 eV, or by 0.3 for an early metal's d and 0.7 for a metal's p."}, "notes": ["Our DFT code projects the states on free atoms' orbitals, made orthogonal by Löwdin's method, and our own script averages over energy, so counts and shares are approximate.", "A shell's centre is the mean energy of the middle 80% of its filled states, over all its element's atoms, and its marks are the means around their 10% and 90% points. Its count includes its share of the bonds, so a formally empty shell has one too.", "Energies are from the Fermi level, and states are counted down to −12 eV, or −17 for Hf 5d, In 5s and In 5p. A shell may have gaps between its marks, so its centre is a mean and needn't be a level. Weight in a distant band can pull a mark far out, and the centre too.", "Densities of states are of both spins, and are converged to about 5%, except beside narrow peaks and in dips. Those at the Fermi level are averaged over about 0.1 eV, so beside a steep edge they take in its tail.", "The rest of the states lies in shells that aren't named, such as most elements' outer s, or in no orbital, as between the atoms. Most metals' empty p shells aren't projected on, so their neighbours' counts and shares take in part of that weight.", "These states are calculated without spin–orbit coupling, which would split Hf 5d and In 5p."], "structure": {"cell": {"a": 6.349}, "sites": [["Cu", "8c", 0.25, 0.25, 0.25], ["Hf", "4a", 0, 0, 0], ["In", "4b", 0.5, 0.5, 0.5]], "relaxed_in": "r²SCAN", "starting_structure": "a calculated one from the Materials Project"}, "values": {"filled_shells": {"Cu 3d": {"electrons_per_atom": 9.7, "centre_eV": -3.93, "lower_mark_eV": -4.7, "upper_mark_eV": -3.0}, "Hf 5d": {"electrons_per_atom": 3.4, "centre_eV": -2.93, "lower_mark_eV": -6.2, "upper_mark_eV": -0.7}, "In 5s": {"electrons_per_atom": 1.1, "centre_eV": -7.24, "lower_mark_eV": -9.2, "upper_mark_eV": -3.1}, "In 5p": {"electrons_per_atom": 2.8, "centre_eV": -3.73, "lower_mark_eV": -6.7, "upper_mark_eV": -1.2}}, "states_at_the_fermi_level_per_eV_per_atom": 0.3, "mean_states_per_eV_per_atom_in_ranges_from_the_fermi_level": {"−1.5 to 0 eV": 0.33, "−0.3 to 0 eV": 0.27, "0 to 0.3 eV": 0.38, "0 to 1.5 eV": 0.43}, "shares_at_the_fermi_level_percent": {"Hf 5d": 56, "In 5p": 14, "Cu 3d": 12, "In 5s": 1, "the rest": 17}, "states_at_the_fermi_level_per_eV_per_atom_of_its_element": {"Cu 3d": 0.072, "Hf 5d": 0.67, "In 5s": 0.01, "In 5p": 0.17}}, "ground_state": {"method": "r²SCAN", "program": "our DFT code", "energy_above_hull_meV_per_atom": 0, "magnetic_order": "none"}, "notes_on_the_results": {"notes": ["Within 1.5 eV of the Fermi level the density of states, per eV and atom and averaged over about 0.1 eV, is highest (1.16) at the upper end of that range. Within 1.5 eV of the Fermi level it is lowest (0.19) at +0.60 eV."]}, "run_times": {"this_property": ["Our DFT code, r²SCAN single point with density of states (4 atoms, 10×10×10 k-mesh, 18×18×18 k-mesh for the density of states): 11 s on 4 vCPUs (AMD EPYC)."]}}